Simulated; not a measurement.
{"formula": "Y2MgCoO6", "space_group": "P2_1/c", "property": "band gap and magnetic moments under pressure", "method": {"name": "r²SCAN+U (U = 2.3 eV on Co), from cells of slightly less and more volume with the shape and atoms relaxed, at 0 K", "program": "dft", "known_error": "In our tests of r²SCAN on nine mostly stiff crystals without moments, the gap's dE/d ln V was on average 1.0 eV from the measured one and its dE/dP 7 meV per GPa, though a soft crystal's error per GPa can be many times that, and those tests say nothing of a magnet's slopes."}, "notes": ["The remaining notes are on the crystal's structure and ground state.", "In our tests on oxides, the gap in r²SCAN with a U missed measured ones by 0.5 eV on average, and was about as often too wide as too narrow.", "r²SCAN+U can choose the wrong magnetic order, or give one to a crystal that really has none."], "values": {"gap_slope_with_pressure_meV_per_GPa": -10.6, "gap_slope_with_log_volume_eV": 1.9, "least_direct_gap_slope_with_log_volume_eV": 1.9, "log_moment_slope_with_log_volume": 1.49, "hydrostatic_bulk_modulus_GPa": 180}, "structure": {"cell": {"a": 5.219, "b": 5.494, "c": 9.104, "beta": 124.88}, "sites": [["Y", "4e", 0.2659, 0.0667, 0.7488], ["Mg", "2a", 0, 0, 0], ["Co", "2d", 0.5, 0, 0.5], ["O", "4e", 0.1617, 0.0318, 0.2608], ["O", "4e", 0.2563, 0.6892, 0.0491], ["O", "4e", 0.3693, 0.2108, 0.054]], "relaxed_in": "r²SCAN+U (U = 2.3 eV on Co)", "starting_structure": "a calculated one from the Alexandria database"}, "ground_state": {"method": "r²SCAN+U", "program": "dft", "energy_above_hull_meV_per_atom": 16, "band_gap_eV": 1.76, "magnetic_order": "antiferromagnetic"}, "notes_on_the_results": {"notes": ["With 2% less and more volume (steps of 0.02 in ln V), and the shape and atoms relaxed, in the same magnetic order, the pressure changes by +3.76 and −3.44 GPa, which is a bulk modulus of 180 GPa. Each 1% of volume changes a by 0.31%, b by 0.35% and c by 0.32%, and the angles too.", "The r²SCAN+U gap changes by −38 meV when squeezed and by +39 meV when stretched, so dE/d ln V is 1.90 eV and dE/dP is −10.6 meV per GPa.", "The gap stays direct, so the least direct gap has nearly the same slope.", "The integral of the spin density's size, which is 0.14 μB per atom, changes by −2.80% when squeezed and by +3.18% when stretched, so d ln m/d ln V is 1.49."]}, "run_times": {"this_property": ["r²SCAN+U relaxation in a fixed cell, 9 runs (40 atoms, 96 k-points, spin-polarised): from 70 s (2 steps) to 3.2 min (4 steps) on 16 vCPUs (AMD EPYC), summing to 20 min.", "r²SCAN+U single point with band energies, 3 runs (40 atoms, 96 k-points, bands at 34 k-points, spin-polarised): 62 to 86 s each on 16 vCPUs (AMD EPYC), summing to 3.8 min.", "Together these used 6.5 vCPU-hours."]}}